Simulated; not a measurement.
{"formula": "Y2AuO4", "space_group": "I4/mmm", "property": "relaxed structure and formation energy", "method": {"name": "r²SCAN", "program": "dft", "known_error": "On oxides and halides in our tests, it missed measured formation enthalpies by 0.07 eV per atom and volumes by 1% on average. Its competing phases and elements may have used any of our builds. Put on one zero, their energies agreed within 0.13 meV per atom in nine of ten, but about one magnetic run in fifty ended in another state."}, "notes": ["The values with spin–orbit coupling rest on a further run, with no atom moved. All the others leave it out.", "The hull is built from a list of measured and predicted phases of these elements, in the same method. Most of those were relaxed by a learned potential and then loosely by DFT, which in a few left the potential's cell as it was.", "In our tests the cohesive energies of 22 transition metals missed by 0.4 eV per atom on average, and a compound carries its elements' errors in proportion.", "The states at the Fermi level are averaged over about 0.1 eV.", "A label such as O1 counts that element's sites, in the structure's order.", "The formation energy is relative to hcp Y (ferromagnetic in r²SCAN, unlike the real metal; the moments lower that metal by about 40 meV per Y atom), fcc Au and O₂ molecules.", "Our list of phases has no other structure of this formula, so none was compared."], "structure": {"cell": {"a": 4.054, "c": 11.536}, "sites": [["Y", "4e", 0, 0, 0.3428], ["Au", "2a", 0, 0, 0], ["O", "4c", 0, 0.5, 0], ["O", "4d", 0, 0.5, 0.25]], "relaxed_in": "r²SCAN", "before_relaxation": {"source": "a guess, made by putting other elements into a known structure and scaling its cell", "space_group": "I4/mmm", "cell": {"a": 3.909, "c": 12.338}, "sites": [["Y", "4e", 0, 0, 0.3516], ["Au", "2a", 0, 0, 0], ["O", "4c", 0, 0.5, 0], ["O", "4d", 0, 0.5, 0.25]]}}, "values": {"formation_energy_eV_per_atom": -2.626, "energy_above_hull_meV_per_atom": 234, "cohesive_energy_eV_per_atom": 5.92, "band_gap_eV": 0.0, "states_at_fermi_level_per_eV_per_atom": 0.06, "unenhanced_sommerfeld_coefficient_mJ_per_K2_per_mol_of_atoms": 0.13, "density_g_per_cm3": 7.68, "volume_Å3_per_atom": 13.55, "magnetic_order": "none", "formation_energy_with_spin_orbit_eV_per_atom": -2.631, "band_gap_with_spin_orbit_eV": 0.0, "states_at_fermi_level_with_spin_orbit_per_eV_per_atom": 0.06, "dimensions_of_bonding": 3, "is_polar": false, "nearest_neighbours_Å": {"Au–O": 2.03, "Y–O": 2.29}, "neighbours": {"Y": "8 O (4 at 2.29 and 4 at 2.72 Å) [YO₈ cube]", "Au": "4 O at 2.03 Å [AuO₄ square]", "O1": "2 Au at 2.03 Å (180° apart) and 4 Y at 2.72 Å", "O2": "4 Y at 2.29 Å"}, "shortest_distances_of_other_pairs_Å": {"Y–Au": 3.39, "Y–Y": 3.58}, "lowest_mixture_of_other_formulas": [{"formula": "Y3AuO6", "space_group": "P-1", "share_of_atoms": 0.952, "formation_energy_eV_per_atom": -3.003, "structure_is_by_analogy": true}, {"formula": "Au", "share_of_atoms": 0.048}], "energy_above_that_mixture_meV_per_atom": 234}, "notes_on_the_results": {"notes": ["DFT reaches this structure both by itself and after a learned potential has taken the relaxation's first steps. No distortion of lower symmetry was looked for, except any that an order of spins or orbitals brings, so the crystal may be unstable against one.", "Through its 8 O, Y shares a face with 1 Y, edges with 8 Y and 4 Au, and corners with 4 Y. Through its 4 O, Au shares edges with 8 Y, and corners with 4 Au (Au–O–Au 180°).", "No lower state came from starting with parallel or opposed spins."]}, "run_times": {"relaxation_and_ground_state": ["The learned potential PET-MAD, first guess at the structure, which DFT may not use (7 atoms): 15 s on 4 vCPUs (AMD EPYC).", "r²SCAN single point, 10 runs: from 5 s (7 atoms, 100 k-points, spin-polarised) to 23 s (14 atoms, 128 k-points, spin-polarised, light settings) on 4 vCPUs (AMD EPYC), summing to 90 s.", "r²SCAN single point (14 atoms, 144 k-points, spin-polarised, light settings): 9 s on 16 vCPUs (AMD EPYC).", "r²SCAN relaxation, 3 runs (7 atoms): from 6 s (147 k-points, 2 steps) to 12 s (400 k-points, 6 steps) on 4 vCPUs (AMD EPYC), summing to 28 s.", "r²SCAN single point with band energies (7 atoms, 512 k-points, bands at 187 k-points): 11 s on 4 vCPUs (AMD EPYC).", "r²SCAN single point with density of states (7 atoms, 243 k-points, 1,944-point k-mesh for the density of states): 11 s on 4 vCPUs (AMD EPYC).", "r²SCAN+SOC single point with density of states (7 atoms, 243 k-points, 1,944-point k-mesh for the density of states): 9 s on 16 vCPUs (AMD EPYC).", "Together these used 15 vCPU-minutes."]}}